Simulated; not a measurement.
{"formula": "NpP2ClO8", "space_group": "C2/m", "property": "magnetic ground state among collinear orders", "method": {"name": "r²SCAN", "program": "dft", "known_error": "On compounds of Ce, Yb and the actinides in our tests, it told rightly whether a magnet has a net moment or is an antiferromagnet in 29 of 41, and gave moments to 30 of 43 that have no magnetic order."}, "notes": ["The moments are spins alone, and a site's is that within a sphere whose radius is about 0.4 of its atom's shortest bond.", "The values with spin–orbit coupling rest on a further run, with no atom moved and the spins started along c. All the others leave it out. A small change in an actinide's spin doesn't show that the coupling matters little.", "A partly filled 5f shell has several states in r²SCAN, and a calculation can end in one that is up to 0.1 eV per atom above the lowest, with another gap and another ranking of the magnetic orders.", "The moments on neptunium are the spins alone, without the orbital moment, which opposes the spin and is usually as large or larger. The real moments on neptunium, and their order, may be quite different, or they may vanish.", "r²SCAN puts the filled 5f levels of neptunium too high and the empty ones too low, so the real gap may be much wider than r²SCAN's, as it was by 1.5 to 2 eV in our tests of three dioxides."], "caution": "Some of these results are doubtful; see the notes after them.", "values": {"magnetic_order": "antiferromagnetic", "kind_of_order_is_decided_in_this_method": true, "net_moment_μB_per_formula_unit": 0.0, "site_moments_μB": {"Np": [1.82, -1.82]}, "with_spin_orbit": {"sizes_of_spin_moments_μB": {"Np": 1.68}}, "without_it_on_the_same_k_points": {"sizes_of_spin_moments_μB": {"Np": 1.82}}}, "structure": {"cell": {"a": 9.463, "b": 5.674, "c": 7.773, "beta": 105.93}, "sites": [["Np", "2a", 0, 0, 0], ["P", "4i", 0.2926, 0, 0.7771], ["Cl", "2c", 0, 0, 0.5], ["O", "4i", 0.1832, 0, 0.8951], ["O", "4i", 0.2128, 0, 0.5787], ["O", "8j", 0.109, 0.2805, 0.1742]], "relaxed_in": "r²SCAN", "starting_structure": "a calculated one from the Alexandria database"}, "ground_state": {"method": "r²SCAN", "program": "dft", "energy_above_hull_meV_per_atom": 106}, "notes_on_the_results": {"notes": ["By their coarse meshes of k-points, the list's energies can be several meV off.", "Spins are opposed in half of the Np–Np pairs at 5.52 Å and in all at 5.67 Å. The spins form alternating (1 1 −1) layers, 4.3 Å apart.", "This is the lowest state found from seven collinear starts. The list's distances and energies, per Np, are from rougher runs with fewer k-points, on the structure relaxed from parallel spins. With the full k-points, this state lies 8.8 meV per Np below parallel spins. Relaxing the crystal in its magnetic order failed or led to another order, so its structure is not its own minimum. The list leaves out further states, from +7.6 up."]}}